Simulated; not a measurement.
{"formula": "KNa2AgBr4", "space_group": "Cmcm", "property": "band gap", "method": {"name": "HSE06, without phonons or spin–orbit coupling, but for the values that name the coupling", "program": "dft"}, "structure": {"cell": {"a": 4.307, "b": 14.405, "c": 14.69}, "sites": [["K", "4c", 0, 0.132, 0.25], ["Na", "8f", 0, 0.3754, 0.0536], ["Ag", "4c", 0, 0.8564, 0.25], ["Br", "4a", 0, 0, 0], ["Br", "4c", 0, 0.464, 0.25], ["Br", "8f", 0, 0.263, 0.6119]], "relaxed_in": "r²SCAN+rVV10", "starting_structure": "a calculated one from the Alexandria database"}, "values": {"band_gap_eV": 4.15, "gap_type": "direct", "valence_top_at": "Γ", "conduction_bottom_at": "Γ", "least_direct_gap_eV": 4.15, "band_gap_with_spin_orbit_eV": 4.08}, "ground_state": {"method": "r²SCAN+rVV10", "program": "dft", "energy_above_hull_meV_per_atom": 37, "band_gap_eV": 3.39, "magnetic_order": "none"}, "notes_on_the_results": {"notes": ["The gap with spin–orbit coupling is HSE06's, less the 0.07 eV that the coupling takes from the gap in r²SCAN on this structure."], "on_the_method": {"known_error": "In our tests on ten ionic halides to which it gave 4 to 6 eV, HSE06 was 1.1 to 2.6 eV narrower than the measured band gap."}}, "run_times": {"this_property": ["HSE06 single point with band energies (16 atoms, 12 k-points, bands at 3 k-points): 19 s on 16 vCPUs (Intel Xeon).", "r²SCAN single point, 2 runs (16 atoms): 9 s (24 k-points) and 17 s (96 k-points) on 4 vCPUs (AMD EPYC).", "r²SCAN single point with band energies (16 atoms, 24 k-points, bands at 60 k-points): 12 s on 16 vCPUs (Intel Xeon).", "r²SCAN single point with band energies (16 atoms, 24 k-points, bands at 5 k-points): 10 s on 4 vCPUs (AMD EPYC).", "r²SCAN+SOC single point with band energies (16 atoms, 24 k-points, with a search for the band edges over many further k-points): 18 s on 16 vCPUs (Intel Xeon).", "Together these used 15 vCPU-minutes.", "Of these, the runs added for a study of the band edges with spin–orbit coupling (methods run: r²SCAN, r²SCAN+SOC) used 10 vCPU-minutes.", "A calculation may also rest on runs that weren't added for it."]}}